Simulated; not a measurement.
{"formula": "RbReH2Cl8", "space_group": "P-1", "property": "relaxed structure and formation energy", "method": {"name": "r²SCAN+rVV10", "program": "dft", "known_error": "On layered crystals in our tests, it missed measured formation enthalpies by 0.08 eV per atom and volumes by 1.9% on average. Its competing phases and elements may have used any of our builds. Put on one zero, their energies agreed within 0.13 meV per atom in nine of ten, but about one magnetic run in fifty ended in another state."}, "notes": ["The values with spin–orbit coupling rest on a further run, with no atom moved and the spins started along c. All the others leave it out.", "The hull is built from a list of measured and predicted phases of these elements, in the same method. Most of those were relaxed by a learned potential and then loosely by DFT, which in a few left the potential's cell as it was.", "In our tests the cohesive energies of 22 transition metals missed by 0.4 eV per atom on average, and a compound carries its elements' errors in proportion.", "A label such as Cl1 counts that element's sites, in the structure's order.", "The formation energy is relative to bcc Rb, hcp Re, H₂ molecules and Cl₂ molecules.", "Our list of phases has no other structure of this formula, so none was compared.", "Without a U, the gap in r²SCAN+rVV10 of a compound with moments on an open d shell can be several times too narrow.", "The magnetic orders were compared without spin–orbit coupling, which is strong on Re, and can change which is lowest.", "r²SCAN+rVV10 can choose the wrong magnetic order, or give one to a crystal that really has none."], "caution": "Some of these results are doubtful; see the notes after them.", "values": {"formation_energy_eV_per_atom": -1.044, "energy_above_hull_meV_per_atom": 30, "cohesive_energy_eV_per_atom": 3.04, "band_gap_eV": 0.12, "gap_is_direct": false, "least_direct_gap_eV": 0.13, "density_g_per_cm3": 3.07, "volume_Å3_per_atom": 25.13, "magnetic_order": "ferromagnetic", "kind_of_order_is_decided_in_this_method": false, "net_moment_μB_per_formula_unit": 2.0, "formation_energy_with_spin_orbit_eV_per_atom": -1.043, "band_gap_with_spin_orbit_eV": 0.11, "dimensions_of_bonding": 2, "is_polar": false, "nearest_neighbours_Å": {"H–Cl": 1.3, "Re–Cl": 2.3, "Rb–Cl": 3.27}, "neighbours": {"Rb": "8 Cl at 3.27 to 3.61 Å", "Re": "6 Cl (2 at 2.30, 2 at 2.31 and 2 at 2.34 Å) [ReCl₆ octahedron]", "H": "1 Cl at 1.30 Å, facing 1 Cl at 2.30 Å (Cl–H···Cl 175°)", "Cl1 and Cl2": "1 Re at 2.30 to 2.34 Å and 1 Rb at 3.27 to 3.31 Å", "Cl3": "1 Re at 2.31 Å", "Cl4": "1 H at 1.30 Å and 2 Rb at 3.54 and 3.61 Å (Rb–Cl–Rb 114°)"}, "lowest_mixture_of_other_formulas": [{"formula": "Rb2ReCl6", "space_group": "Fm-3m", "share_of_atoms": 0.375, "formation_energy_eV_per_atom": -1.675, "structure_is_by_analogy": true}, {"formula": "HCl", "space_group": "Cmc2_1", "share_of_atoms": 0.333, "formation_energy_eV_per_atom": -0.632, "structure_is_from": "the Materials Project"}, {"formula": "ReCl6", "space_group": "R-3", "share_of_atoms": 0.292, "formation_energy_eV_per_atom": -0.808, "structure_is_from": "the Materials Project"}], "energy_above_that_mixture_meV_per_atom": 30}, "structure": {"cell": {"a": 6.012, "b": 6.017, "c": 8.885, "alpha": 76.97, "beta": 77.71, "gamma": 78}, "sites": [["Rb", "1a", 0, 0, 0], ["Re", "1b", 0, 0, 0.5], ["H", "2i", 0.4733, 0.7069, 0.2711], ["Cl", "2i", 0.0812, 0.2547, 0.6309], ["Cl", "2i", 0.1662, 0.2126, 0.2629], ["Cl", "2i", 0.3538, 0.7709, 0.5243], ["Cl", "2i", 0.5319, 0.6897, 0.1238]], "relaxed_in": "r²SCAN+rVV10", "before_relaxation": {"source": "a calculated one from the Alexandria database", "space_group": "P-1", "cell": {"a": 6.53, "b": 6.664, "c": 9.132, "alpha": 74.24, "beta": 78.78, "gamma": 76.22}, "sites": [["Rb", "1a", 0, 0, 0], ["Re", "1b", 0, 0, 0.5], ["H", "2i", 0.4406, 0.7335, 0.2644], ["Cl", "2i", 0.0981, 0.2199, 0.6222], ["Cl", "2i", 0.102, 0.2206, 0.2621], ["Cl", "2i", 0.3432, 0.7941, 0.4952], ["Cl", "2i", 0.4987, 0.7076, 0.1234]]}}, "notes_on_the_results": {"notes": ["DFT reaches this structure both by itself and after a learned potential has taken the relaxation's first steps. No distortion of lower symmetry was looked for, except any that an order of spins or orbitals brings, so the crystal may be unstable against one.", "Another state ties with parallel spins, which are shown by convention.", "The strongest bonds, judged by their lengths, form layers, and the shortest contact between those is H–Cl at 3.14 Å. Between atoms other than H it is Cl–Cl at 3.43 Å.", "The magnetic order is undecided, since the lowest states are too close to rank with confidence.", "The band gap is indirect, from a point near k = (0.16, 0.24, 0.45) to a point near k = (0.11, 0.22, −0.07). Both edges of the gap belong to the majority spin. The least direct gap within one spin lies at a point near k = (0.12, 0.24, 0.48). Here k is in the reciprocal axes of the conventional cell.", "Spin–orbit coupling changes the gap by at most a third, and on average narrows the direct gaps by under a third of the least one, so the bands are taken not to be inverted by it."]}, "run_times": {"relaxation_and_ground_state": ["The learned potential PET-MAD, first guess at the structure, which DFT may not use (12 atoms): 12 s on 4 vCPUs (AMD EPYC).", "r²SCAN+rVV10 single point, 24 runs (spin-polarised): from 4 s (12 atoms, 48 k-points, light settings) to 27 s (12 atoms, 144 k-points) on 16 vCPUs, summing to 4.9 min.", "r²SCAN+rVV10 single point (12 atoms, 48 k-points, light settings): 8 s on 4 vCPUs (AMD EPYC).", "r²SCAN+rVV10 relaxation, 5 runs (spin-polarised): from 5 s (12 atoms, 36 k-points, 2 steps) to 38 s (24 atoms, 72 k-points, 2 steps) on 16 vCPUs, summing to 2.0 min.", "r²SCAN+rVV10 single point with band energies, 4 runs (12 atoms, spin-polarised): from 6 s (48 k-points, bands at 24 k-points) to 27 s (144 k-points, bands at 262 k-points) on 16 vCPUs, summing to 71 s.", "r²SCAN+rVV10+SOC single point with band energies, 2 runs (12 atoms, 48 k-points): 11 s (with a search for the band edges over many further k-points) and 13 s (bands at 24 k-points) on 16 vCPUs (AMD EPYC).", "Together these used 2.3 vCPU-hours."]}}